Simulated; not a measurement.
{"property": "migration barrier of a dopant or an impurity", "host": "CaF2", "host_structure": "fluorite-type", "guest": "B", "defect": "interstitial B", "charge": -1, "unpaired_electrons": 2, "choice_of_charge": "A rough first look in r²SCAN tried the charges +3, +1 and −1. This one was taken as the lowest of those over part of the gap. It needn't be the stable one at a given Fermi level.", "definition": "The highest point of the lowest path that was found on which the guest can travel without end in at least one direction, counted from the defect's lowest form (a form is a relaxed local minimum), at a fixed charge and spin. As for diffusion in equilibrium, the path needn't pass through that form, though a guest that starts there has to get out of it first. The guest may take a host atom's site while that atom stays beside it (within 3.3 Å for the lowest form, unless the path has a lower one, and about 4.7 Å on the way, or 0.3 Å more in the larger cell). It leaves out the energy to form the defect, and any trapping at others.", "method": "Plane-wave PAW DFT in our DFT code, on the host's r²SCAN lattice, with the supercell fixed and all atoms free. Forms were relaxed from many starts and joined by climbing-image elastic bands, in r²SCAN at 420 eV, in 81 sites with one mean-value k-point. The search then went on from its low forms and hops in 324 sites with the Γ point. In all it took 75 relaxations and 46 bands in r²SCAN. r²SCAN's barrier is from single points on the deciding structures, at 520 eV with one mean-value k-point. HSE06's adds to each of those the change from r²SCAN to HSE06 in the 81-site cell, where both relaxed the forms and the bands. HSE06 had no search of its own. The number of unpaired electrons was held, and a path on which it changes could be lower. A charged cell has a uniform background, and no correction, which would nearly cancel in a barrier. There is no zero-point, thermal, spin–orbit or added dispersion term.", "known_errors": "Against measured barriers of interstitials, r²SCAN missed 13 in covalent semiconductors, mostly silicon, by 0.11 eV on average (at worst 0.75 too low); 5 of H, Li and He in TiO₂, SnO₂ and In₂O₃ by 0.42 eV on average (at worst 1.15 too low); and 10 loosely measured ones, most in nitrides, by 0.43 eV on average (at worst 1.15 too low). HSE06 did about as well. None was of a halogen or in HfO₂, ZrO₂ or Al₂O₃, and a measured barrier can include trapping or be along a harder direction. The search can miss a lower form or path. A second one, with other random starts and twice the effort, moved 3 of 97 barriers by over 0.1 eV. VASP, on the same structures, came within 0.02 eV of 18 r²SCAN barriers of closed-shell defects in hosts with a gap, on average, and 0.11 at worst.", "migration_barrier_eV": {"r2SCAN": 1.06, "HSE06": 1.14}, "r2SCAN_barrier_is_for_travel": "in all three dimensions", "directions": {"about": "These are r²SCAN's as relaxed, and those by extent count from form A. Directions and planes are in the conventional cell, and stand for their equivalents, which together may span more dimensions than one path does. All but the lowest had a lighter search, and so are upper bounds.", "r2SCAN_barriers_by_extent_of_travel_eV": {"in all three dimensions": 1.06}}, "path": {"about": "Structures and energies here are r²SCAN's as relaxed, before the final single points, and energies count from form A. A letter stands for all of a form's copies by symmetry, and a hop may be taken either way. Up to five of the lowest forms are listed, with those on the path. Other atoms than those named may lie well off their sites.", "forms": {"A": {"r2SCAN_energy_eV": 0.0, "is": "B on a site of F, with a displaced F atom 1.5 Å from it. Nearest to the guest are 1 F at 1.48 Å."}, "B": {"r2SCAN_energy_eV": 0.8, "is": "B between the sites, with a displaced F atom 2.9 Å from it. Nearest to the guest are 1 F at 1.57 Å."}, "C": {"r2SCAN_energy_eV": 1.11, "is": "B between the sites. Nearest to the guest are 2 F at 2.37 to 2.38 Å, 6 F at 2.62 Å and 6 Ca at 2.67 to 2.68 Å."}, "D": {"r2SCAN_energy_eV": 2.58, "is": "B between the sites. Nearest to the guest are 2 F at 1.59 to 1.60 Å."}}, "hops": [{"hop": 1, "between": ["A", "B"], "largest_moves": "B by 1.1 Å", "r2SCAN_energies_along_it_eV": [0.0, 0.09, 0.49, 1.06, 0.8], "is_the_highest": true}, {"hop": 2, "between": ["A", "B"], "largest_moves": "F by 2.1 Å, B by 1.7 Å and F by 1.6 Å", "r2SCAN_energies_along_it_eV": [0.0, 0.12, 0.3, 0.57, 0.81, 0.98, 0.9, 0.8]}], "a_sequence_of_hops_that_repeats": [1, 2], "at_the_highest_saddle": "Nearest to the guest are 1 F at 2.11 Å, 2 Ca at 2.37 to 2.42 Å and 1 F at 2.37 Å."}, "r2SCAN_as_relaxed_by_sites_in_the_supercell_eV": {"81": 1.14, "324": 1.06, "81, for the larger cell's form and saddle": 1.14}, "structures": {"about": "The cells are the host's r²SCAN ones. The atoms are those within 4.5 Å of the guest, in Å from it, as r²SCAN relaxed them. The saddle needn't lie beside the lowest form.", "space_group": "Fm-3m (225)", "conventional_cell_ang": [[5.439, 0.0, 0.0], [0.0, 5.439, 0.0], [0.0, 0.0, 5.439]], "supercell_ang": [[0.0, 0.0, 16.316], [16.316, 0.0, 0.0], [0.0, 16.316, 0.0]], "lowest_form": ["B 0.00 0.00 0.00", "F 0.85 0.85 0.85", "Ca 1.35 -1.54 1.35", "Ca -1.54 1.35 1.34", "Ca 1.35 1.35 -1.54", "Ca -1.42 -1.41 -1.42", "F 2.87 -0.13 -0.13", "F -0.13 -0.13 2.87", "F -0.13 2.87 -0.13", "F -0.06 -2.97 -0.06", "F -0.06 -0.06 -2.97", "F -2.97 -0.06 -0.06", "F 2.68 -0.13 2.68", "F -0.13 2.68 2.68", "F 2.68 2.68 -0.13", "F 2.68 -2.85 -0.07", "F -0.07 -2.85 2.68", "F -2.85 -0.06 2.68", "F 2.68 -0.06 -2.85", "F -2.85 2.69 -0.07", "F -0.07 2.68 -2.85", "F -2.81 -2.81 -0.07", "F -0.07 -2.81 -2.81", "F -2.81 -0.07 -2.81", "Ca 1.25 1.25 3.97", "Ca 3.97 1.25 1.25", "Ca 1.25 3.97 1.25"], "highest_saddle": ["B 0.00 0.00 0.00", "F -0.22 -2.09 0.22", "Ca 1.62 -0.58 -1.62", "F 1.11 1.78 -1.11", "Ca -1.63 -0.74 1.63", "Ca -1.26 1.97 -1.34", "Ca 1.34 1.97 1.26", "F -2.88 0.66 0.13", "F -0.13 0.66 2.88", "F 0.00 0.60 -2.97", "F 2.97 0.60 0.00", "F 0.06 -2.10 -2.66", "F 2.66 -2.10 -0.06", "F -0.13 3.48 0.13", "F -2.86 -2.08 0.11", "F -0.11 -2.08 2.86", "F -2.73 0.65 -2.65", "F 2.66 0.65 2.73", "Ca -1.39 -3.37 -1.29", "Ca 1.29 -3.37 1.39", "F -2.87 0.68 2.88", "F 2.89 0.73 -2.89", "F -2.73 -2.06 -2.66", "F 2.66 -2.06 2.74", "Ca -1.38 -0.73 -4.05", "Ca 4.05 -0.73 1.39", "Ca -4.10 -0.68 -1.28", "Ca 1.28 -0.68 4.10", "F -2.78 3.37 0.05", "F -0.05 3.37 2.78", "F -0.07 3.44 -2.76", "F 2.76 3.44 0.07"]}, "warnings_in_any_run_including_those_set_aside": {"cutoff_below_recommended": "The cutoff of 420 eV is below the recommended 500 eV.", "changed_spin": "The magnetic moment of an atom or the cell changed by 0.2 Bohr magnetons between two SCF runs.", "lost_moment": "An atom or the cell lost its initial magnetic moment.", "neb_electronic_states": "The barrier may be based on energies from two different electronic states.", "saddle_point": "The electronic state is probably a saddle point of the energy.", "neb_end_point": "The last end point is at least 0.906 eV higher than another geometry on the same side of the energy maximum, so the barrier from this end point is underestimated."}, "run_times": ["a first look at one charge, with several r²SCAN relaxations side by side, in our DFT code (82 atoms): 403 s on 16 vCPUs (AMD EPYC).", "a stretch of the search, which is many r²SCAN relaxations and elastic bands, in our DFT code, 2 runs (82 atoms): 4,519 to 6,320 s each on 16 vCPUs (AMD EPYC).", "r²SCAN single point, in our DFT code, 4 runs (82 atoms): 11 to 23 s each on 16 vCPUs (AMD EPYC).", "a stretch of the search, which is many r²SCAN relaxations and elastic bands, in our DFT code (325 atoms): 6,392 s on 32 vCPUs (AMD EPYC).", "r²SCAN single point, at the higher cutoff and on the finer mesh, in our DFT code, 4 runs (325 atoms): 311 to 412 s each on 16 vCPUs (AMD EPYC).", "relaxations in r²SCAN and then in HSE06, in our DFT code (82 atoms): 146 s on 16 vCPUs (AMD EPYC).", "elastic bands in r²SCAN and then in HSE06, with their ends' relaxations, in our DFT code, 3 runs (82 atoms): 655 to 858 s each on 16 vCPUs (AMD EPYC).", "HSE06 single point, in our DFT code (82 atoms): 133 s on 16 vCPUs (AMD EPYC)."]}